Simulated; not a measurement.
{"formula": "Ti(HPO3)2", "space_group": "P-3", "property": "refractive index and optical absorption", "method": {"name": "r²SCAN+U+rVV10 by independent particles, moved to HSE06's gap, without excitons, local fields, phonons or spin–orbit coupling", "program": "dft", "known_error": "In our tests on 54 crystals with direct gaps over 1.2 eV, it missed the refractive index measured below the gap by 3% on average, while Abbe numbers were about a quarter too high, and absorption near the edge was often only half the measured."}, "notes": ["Local fields would lower the index and the absorption most for light polarised perpendicular to its layers. In our tests on four layered semiconductors, that index less the one within the layers was 0.2 to 0.6 too high, so a large birefringence may be half the real one, and a small one many times too small or of the wrong sign.", "The onsets share the error of HSE06's gap. In our tests on 35 oxides of early transition metals to which it gave over 4 eV, HSE06's gap was always wider than the measured one, mostly an edge of absorption, by 1.0 eV on average.", "Coordinates of k are in the reciprocal axes of the conventional cell.", "The remaining notes are on the crystal's structure and ground state.", "In our tests on oxides, the gap in r²SCAN with a U missed measured ones by 0.5 eV on average, and was about as often too wide as too narrow."], "structure": {"cell": {"a": 5.059, "c": 5.647}, "sites": [["Ti", "1a", 0, 0, 0], ["H", "2d", "1/3", "2/3", 0.523], ["P", "2d", "1/3", "2/3", 0.2762], ["O", "6g", 0.0882, 0.3479, 0.1987]], "relaxed_in": "r²SCAN+U+rVV10 (U = 1.4 eV on Ti)", "starting_structure": "a calculated one from the Alexandria database"}, "values": {"refractive_index_at_long_wavelengths": 1.81, "electronic_permittivity": 3.29, "refractive_index_at_589_nm": 1.86, "refractive_index_at_589_nm_by_polarisation": {"across c": 1.89, "along c": 1.79}, "birefringence_at_long_wavelengths": 0.086, "birefringence_at_589_nm": 0.095, "abbe_number": 27, "onset_of_direct_absorption_at_1_per_μm_eV": 4.87, "onset_above_band_gap_eV": 0.07, "onset_of_direct_absorption_at_10_per_μm_eV": 4.91, "direct_absorption_at_589_nm_per_μm": 0, "efficiency_of_an_ideal_solar_cell_0.5_μm_thick_by_direct_absorption_percent": 0.0}, "ground_state": {"method": "r²SCAN+U+rVV10", "program": "dft", "energy_above_hull_meV_per_atom": 0, "magnetic_order": "none"}, "notes_on_the_results": {"notes": ["Every transition is moved up by 1.18 eV, which makes the least direct gap 4.87 eV, as in HSE06. The band gap in HSE06 is 4.79 eV, and without phonons nothing is absorbed between the two.", "The transition across r²SCAN+U+rVV10's least direct gap, at a point near k = (0.29, 0, 0.12), is weak: its Kane energy 2|p|²/m is 0.07 eV, as a mean over polarisations (0.08 across c and 0.06 along c). No transition at that point up to 3.0 eV higher has a mean Kane energy of 1 eV. But absorption is strong just above that gap, so the transition across the least direct gap doesn't describe the edge.", "Up to 12 eV, the mean ε₂, smoothed by 0.1 eV, has 5 peaks, of which the lowest in energy and the most prominent are 3.4 at 5.3 eV, 4.7 at 5.9 eV, 3.2 at 8.0 eV and 2.5 at 10.5 eV."]}, "run_times": {"this_property": ["HSE06 single point with band energies, 2 runs (11 atoms, 4×4×4 k-mesh): 13 s (bands at 2 k-points) and 14 s (bands at 1 k-point) on 16 vCPUs (Intel Xeon).", "r²SCAN+U+rVV10 single point with independent-particle optics (11 atoms, 375 k-points, 65 bands, k·p interpolation between the k-points): 27 s on 4 vCPUs (Intel Xeon).", "r²SCAN+U+rVV10 single point with independent-particle optics (11 atoms, 375 k-points, 1 k-point for the optics, 24 empty bands): 19 s on 4 vCPUs (Intel Xeon).", "Together these used 10 vCPU-minutes."]}}